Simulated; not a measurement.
{"formula": "Fe6RhSi", "space_group": "P4/mmm", "property": "orbital make-up of the electronic states", "method": {"name": "r²SCAN, with Löwdin's projections of the states", "program": "our DFT code", "known_error": "In our tests on 61 crystals, our DFT code and VASP agreed within 0.05 eV on a centre and 1 point on a share nine times in ten, but another choice of orbitals often changes a share by 10 to 60% of itself, and typically moves a centre by 0.1 eV, or by 0.3 for an early metal's d and 0.7 for a metal's p."}, "notes": ["Our DFT code projects the states on free atoms' orbitals, made orthogonal by Löwdin's method, and our own script averages over energy, so counts and shares are approximate.", "A shell's centre is the mean energy of the middle 80% of its filled states, over all its element's atoms, and its marks are the means around their 10% and 90% points. Its count includes its share of the bonds, so a formally empty shell has one too.", "Energies are from the Fermi level, and states are counted down to −12 eV, or −17 for Si 3p. A shell may have gaps between its marks, so its centre is a mean and needn't be a level. Weight in a distant band can pull a mark far out, and the centre too.", "Densities of states are of both spins, and are converged to about 5%, except beside narrow peaks and in dips. Those at the Fermi level are averaged over about 0.1 eV, so beside a steep edge they take in its tail.", "The rest of the states lies in shells that aren't named, such as most elements' outer s, or in no orbital, as between the atoms. Most metals' empty p shells aren't projected on, so their neighbours' counts and shares take in part of that weight.", "The remaining notes are on the crystal's structure and ground state.", "r²SCAN puts the magnetic metals Cr, Fe and Co too low in energy beside many of their compounds, so one that has been made can seem unstable, most of all where that element is among its competing phases.", "r²SCAN can give a metal moments that are too large, or that the real one lacks, and can choose the wrong order."], "caution": "The crystal's structure or ground state is in some doubt; see the notes after the results.", "values": {"filled_shells": {"Fe 3d": {"electrons_per_atom": 6.7, "centre_eV": -2.75, "lower_mark_eV": -5.0, "upper_mark_eV": -0.9}, "Rh 4d": {"electrons_per_atom": 8.3, "centre_eV": -3.39, "lower_mark_eV": -5.4, "upper_mark_eV": -1.2}, "Si 3p": {"electrons_per_atom": 3.3, "centre_eV": -4.63, "lower_mark_eV": -6.9, "upper_mark_eV": -1.5}}, "states_at_the_fermi_level_per_eV_per_atom": 0.7, "mean_states_per_eV_per_atom_in_ranges_from_the_fermi_level": {"−1.5 to 0 eV": 1.02, "−0.3 to 0 eV": 0.6, "0 to 0.3 eV": 0.76, "0 to 1.5 eV": 0.67}, "shares_at_the_fermi_level_percent": {"Fe 3d": 78, "Si 3p": 5, "Rh 4d": 4, "the rest": 13}, "states_at_the_fermi_level_per_eV_per_atom_of_its_element": {"Fe 3d": 0.73, "Rh 4d": 0.25, "Si 3p": 0.26}}, "structure": {"cell": {"a": 4.062, "c": 5.858}, "sites": [["Fe", "1a", 0, 0, 0], ["Fe", "1d", 0.5, 0.5, 0.5], ["Fe", "4i", 0, 0.5, 0.2464], ["Rh", "1b", 0, 0, 0.5], ["Si", "1c", 0.5, 0.5, 0]], "relaxed_in": "r²SCAN", "starting_structure": "a calculated one from the Open Quantum Materials Database"}, "ground_state": {"method": "r²SCAN", "program": "our DFT code", "energy_above_hull_meV_per_atom": 106, "magnetic_order": "ferromagnetic"}, "notes_on_the_results": {"notes": ["Within 1.5 eV of the Fermi level the density of states, per eV and atom and averaged over about 0.1 eV, is highest (1.89) at −1.35 eV. It stays above half of that from −2.68 to −0.73 eV, which reaches beyond those 1.5 eV. Within 1.5 eV of the Fermi level it is lowest (0.32) at −0.45 eV.", "The remaining notes are on the crystal's structure and ground state.", "The ground state leaves out spin–orbit coupling, which is strong on Rh, and can change or remove the moments, and with them the order and any gap."]}, "run_times": {"this_property": ["Our DFT code, r²SCAN single point with density of states (8 atoms, 486 k-points, 2,816-point k-mesh for the density of states, spin-polarised): 41 s on 16 vCPUs (Intel Xeon)."]}}